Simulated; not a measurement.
{"formula": "Fr2SnBi2", "space_group": "Ibam", "property": "Bader charges", "method": {"name": "r²SCAN+rVV10, with Bader's analysis of the density", "program": "our DFT code", "known_error": "In our tests on over 100 crystals, our DFT code's and VASP's mean charges of an element differed by 0.01 e in the median, and by about 0.3 e at most, in perchlorates, where our DFT code's match a calculation with all the electrons."}, "notes": ["A Bader charge is not an oxidation state: in a salt it's usually smaller, and in an alloy it also counts how the atoms share the space.", "Our own script averages the atoms' charges, and gives any maximum of the density on a bond between two like atoms of a non-metal or metalloid to those atoms.", "The values leave out spin–orbit coupling.", "The remaining notes are on the crystal's structure and ground state.", "Nearly all the compounds of Fr from which the hull is built are copies of like elements' compounds, so a missing competing phase is likelier than usual.", "The ground state's two gaps alone don't show whether spin–orbit coupling has inverted the bands.", "Without spin–orbit coupling, the gap in r²SCAN+rVV10 of a compound of Pb, Bi or Po can be far wider than the real one, as it is in PbTe and Bi₂Te₃.", "With spin–orbit coupling a gap in r²SCAN+rVV10 is usually too narrow, unless the bands are inverted, so it needn't be nearer the real one than the gap without."], "structure": {"cell": {"a": 8.285, "b": 15.933, "c": 7.635}, "sites": [["Fr", "8j", 0.1693, 0.3599, 0], ["Sn", "4a", 0, 0, 0.25], ["Bi", "8j", 0.1744, 0.1057, 0]], "relaxed_in": "r²SCAN+rVV10", "starting_structure": "a guess, made by putting other elements into another crystal's structure, with its cell estimated from like compounds, by learned potentials and a fit to DFT's volumes"}, "values": {"mean_charges_e": {"Fr": 0.71, "Sn": 0.17, "Bi": -0.79}, "mean_basin_volumes_Å3": {"Fr": 50.9, "Sn": 29.3, "Bi": 58.9}}, "ground_state": {"method": "r²SCAN+rVV10", "program": "our DFT code", "energy_above_hull_meV_per_atom": 2, "magnetic_order": "none"}, "run_times": {"this_property": ["Our DFT code, r²SCAN+rVV10 single point with Bader charges (10 atoms, 75 k-points): 78 s on 4 vCPUs (Intel Xeon)."]}}